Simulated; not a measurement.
{"formula": "TiSnO4", "space_group": "I4_1md", "property": "point defect", "of": {"defect": "Sn vacancy"}, "method": {"name": "HSE06 supercell at one k-point, with the atoms held where r²SCAN left them after a search in PBEsol, and corrected for its size", "program": "VASP 6.6.1, with our DFT code for the band gap and the permittivities, and pydefect 0.10.1 for the correction", "known_error": "This sort of defect wasn't checked systematically, but donors' levels deeper than 0.1 eV were 0.3 eV from measured ones on average, and anion vacancies' 0.5 eV."}, "notes": ["Charges from +2 to −4 were calculated, in a supercell of 96 atoms whose images lie 11.2 Å apart. There, at one mean-value k-point, away from Γ, VASP relaxed 61 defect structures with PBEsol, and then, with r²SCAN, the best at each charge that the defect held. A relaxation stops, often at its first step in the second functional, once it is predicted to gain under 4 meV more in the first or 8 meV in the second, and that gain is counted. One that runs out of steps may have up to 50 meV left. The size correction (after Kumagai and Oba) uses a static permittivity of 26 to 137 by axis.", "VASP then ran HSE06 on six of the defect's structures and on the perfect cell, with the atoms held. Those are the states that were stable in r²SCAN or might become so, and the hybrid hasn't tested any other charge. The valence-band top is the perfect cell's highest level, moved by r²SCAN's step from its k-point to the true top, and the gap of 3.4 eV is HSE06's by our DFT code. These values leave out spin–orbit coupling, which hardly changes the ground state's gap.", "At a charge of −2 or above, the vacancy's holes can bond the anions around it in many ways. So further starting structures brought those anions together, or moved one towards the empty site. The most promising new structures, if any, were also relaxed in r²SCAN, and count where it finds them clearly lower. A still lower one isn't ruled out.", "Only the nearest neighbours are listed, so longer bonds may be left out.", "In such a compound of Ti, HSE06's gap may be too wide as well as too narrow, and the levels' depths err with it.", "The remaining notes are on the crystal's structure and ground state.", "The gap in r²SCAN is typically 20 to 30% too narrow, by our tests."], "caution": "Some of these results are doubtful; see the notes after them.", "values": {"host_band_gap_eV": 3.44, "stable_charges": [1, -4], "further_charges_may_be_stable": true, "transition_levels": [{"charges": "+1/-4", "above_valence_band_eV": 1.36, "below_conduction_band_eV": 2.08}]}, "structure": {"cell": {"a": 6.618, "c": 6.177}, "sites": [["Ti", "4a", 0, 0, 0], ["Sn", "4a", 0, 0, 0.4978], ["O", "8b", 0, 0.1932, 0.7589], ["O", "8b", 0, 0.1965, 0.2363]], "relaxed_in": "r²SCAN", "starting_structure": "a calculated one from the Alexandria database"}, "ground_state": {"method": "r²SCAN", "program": "our DFT code", "energy_above_hull_meV_per_atom": 49, "magnetic_order": "none"}, "notes_on_the_results": {"notes": ["As the Fermi level rises through the gap, the defect's charge goes from +1 to −4. (+1/−4) lies 1.36 eV above the valence-band top and 2.08 eV below the conduction-band bottom. It takes more than one electron at once (negative U), and there the charge 0 lies 0.20 eV higher, −1 lies 0.07 eV higher, −2 lies 0.65 eV higher and −3 lies 0.38 eV higher.", "Counting from the valence-band top, the study from r²SCAN's energies, in the same gap, has (+1/−4) at 1.26 eV.", "At a charge of −4, its 6 nearest O (at first 2.03 to 2.07 Å away) move about 0.1 Å outwards. At a charge of +1, with one unpaired electron and 77% of the atoms' spin on two O, one O atom nearby moves 2.0 Å, into the empty site, and then has 2 O at 1.36 Å.", "At a charge of +1, HSE06 leaves a force of 1.7 eV/Å, net of any in the perfect cell, on an atom, so that state might gain up to some tenths of an eV by relaxing.", "The study in r²SCAN has these doubts, which the hybrid hasn't tested. With the Fermi level at the valence-band top, Ti on Sn's site and a distant vacancy of Ti together cost 1.2 eV less, so there this vacancy may turn into such a pair.", "The remaining notes are on the crystal's structure and ground state.", "Another structure of this formula, one from the Materials Project in space group Cmmm, lies 24 meV per atom below the crystal."]}, "run_times": {"this_property": ["Our DFT code, r²SCAN single point (12 atoms, 4×4×4 k-mesh): 8 s on 4 vCPUs (AMD EPYC).", "Our DFT code, HSE06 single point (12 atoms, 4×4×4 k-mesh): 14 s on 16 vCPUs (AMD EPYC).", "Our DFT code, r²SCAN single point with band energies (12 atoms, 5×5×5 k-mesh, bands at 4 k-points): 9 s on 4 vCPUs (AMD EPYC).", "Our DFT code, r²SCAN DFPT Γ-point phonons, permittivity and Born charges with their ground state (12 atoms, 5×5×5 k-mesh, further k-points of its own for the field's response): 26 s on 16 vCPUs (AMD EPYC).", "Our DFT code, r²SCAN DFPT Γ-point phonons with their ground state (12 atoms, 8×8×8 k-mesh): 53 s on 16 vCPUs (AMD EPYC).", "pydefect, finite-size charge corrections, 64 runs: 2 to 6 s each on 4 vCPUs, summing to 3.1 min.", "Its runs, timed or not, include those on the perfect crystal, and the semilocal search for the defect's structures."]}}